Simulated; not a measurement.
{"formula": "FeGeSe", "space_group": "P2_1/c", "property": "band gap under pressure", "method": {"name": "r²SCAN, from cells of slightly less and more volume with the shape and atoms relaxed, at 0 K", "program": "dft", "known_error": "In our tests of r²SCAN on nine mostly stiff crystals without moments, the gap's dE/d ln V was on average 1.0 eV from the measured one and its dE/dP 7 meV per GPa, though a soft crystal's error per GPa can be many times that."}, "caution": "Some of these results are doubtful; see the notes after them.", "values": {"gap_slope_with_pressure_meV_per_GPa": 5.8, "gap_slope_with_log_volume_eV": -0.74, "least_direct_gap_slope_with_log_volume_eV": -0.93, "hydrostatic_bulk_modulus_GPa": 128}, "structure": {"cell": {"a": 5.797, "b": 6.03, "c": 6.027, "beta": 118.43}, "sites": [["Fe", "4e", 0.2403, 0.005, 0.4981], ["Ge", "4e", 0.3467, 0.6571, 0.6946], ["Se", "4e", 0.1599, 0.1252, 0.8251]], "relaxed_in": "r²SCAN", "starting_structure": "a calculated one from the Alexandria database"}, "ground_state": {"method": "r²SCAN", "program": "dft", "energy_above_hull_meV_per_atom": 215, "band_gap_eV": 0.52, "magnetic_order": "none"}, "notes_on_the_results": {"notes": ["With 2% less and more volume (steps of 0.02 in ln V), and the shape and atoms relaxed, the pressure changes by +2.67 and −2.43 GPa, which is a bulk modulus of 128 GPa. Each 1% of volume changes a by 0.42%, b by 0.32% and c by 0.30%, and the angles too.", "The r²SCAN gap changes by +14 meV when squeezed and by −15 meV when stretched, so dE/d ln V is −0.74 eV and dE/dP is 5.8 meV per GPa.", "The least direct gap changes by +19 meV when squeezed and by −19 meV when stretched, so its dE/d ln V is −0.93 eV and its dE/dP is 7.3 meV per GPa.", "A slope of under 1 eV in the volume is within the method's error, so even its sign is unsure.", "The remaining notes are on the crystal's structure and ground state.", "At its size, the gap in r²SCAN is typically 20 to 40% too narrow, by our tests, and can be under half the real one."]}, "run_times": {"this_property": ["r²SCAN relaxation in a fixed cell, 7 runs (12 atoms, 220 k-points): from 13 s (2 steps) to 29 s (5 steps) on 16 vCPUs (AMD EPYC), summing to 2.2 min.", "r²SCAN single point with band energies, 3 runs (12 atoms, 120 k-points, bands at 100 k-points): 9 to 10 s each on 16 vCPUs (AMD EPYC), summing to 29 s.", "Together these used 43 vCPU-minutes."]}}